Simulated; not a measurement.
{"formula": "Sc4RuTe", "space_group": "P2_1/m", "property": "plasma frequency and Fermi velocity", "method": {"name": "r²SCAN", "program": "The DFT code and BoltzTraP2 26.3.1", "known_error": "In our tests on 28 metals, its plasma frequencies missed the measured ones by 13% in the median and were mostly too high, most of all in the magnets Fe and FeSn, at 1.7 and 2.6 times the measured."}, "notes": ["BoltzTraP2 interpolated the bands from 1645 irreducible k-points. The sums over the Fermi surface are at 300 K, without spin–orbit coupling. The plasma frequency is Drude's, unscreened. All electrons are taken to have one mean free path λ, which isn't calculated. Correlations that make electrons heavier are left out."], "values": {"plasma_frequency_eV": 1.63, "rms_fermi_velocity_1e5_m_per_s": 1.74, "resistivity_times_mean_free_path_1e-16_ohm_m2": 34.8, "lowest_plasma_frequency_eV": 1.38, "highest_plasma_frequency_eV": 1.87, "resistivity_times_mean_free_path_along_best_axis_1e-16_ohm_m2": 27.6, "resistivity_times_mean_free_path_along_worst_axis_1e-16_ohm_m2": 45.4}, "structure": {"cell": {"a": 5.688, "b": 5.935, "c": 8.306, "beta": 109.02}, "sites": [["Sc", "2e", 0.1527, 0.25, 0.0581], ["Sc", "2e", 0.722, 0.25, 0.685], ["Sc", "4f", 0.2621, 0.5018, 0.7567], ["Ru", "2e", 0.6167, 0.25, 0.9618], ["Te", "2e", 0.2206, 0.25, 0.4275]], "relaxed_in": "r²SCAN", "starting_structure": "a calculated one from the Alexandria database"}, "ground_state": {"method": "r²SCAN", "program": "dft", "energy_above_hull_meV_per_atom": 100, "magnetic_order": "none"}, "notes_on_the_results": {"notes": ["The plasma frequency is 1.87 eV normal to the bc plane, 1.61 along b and 1.38 along c, with a root mean square of 1.63. On their own k-mesh, these sums have 0.74 states per eV and atom at the Fermi level.", "The resistivity times λ is 27.6 × 10⁻¹⁶ Ω m² at 2° from the normal to the bc plane, 35.8 along b and 45.4 at 2° from c, with a harmonic mean of 34.8."]}, "run_times": {"this_property": ["r²SCAN single point with band energies, 8 runs (12 atoms, 200 k-points): from 12 s (bands at 84 k-points) to 64 s (bands at 588 k-points) on 16 vCPUs, summing to 4.2 min.", "BoltzTraP2, band interpolation and Boltzmann transport, 4 runs (12 atoms): from 3 s (8 bands, 84 irreducible k-points) to 12 s (8 bands, 1,645 irreducible k-points) on 4 vCPUs, summing to 21 s.", "Together these used 69 vCPU-minutes."]}}